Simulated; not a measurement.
{"reaction": "Zn(acac)2(AsH3) → Zn(acac)2 + AsH3", "what": "Loss of AsH3 from bis(acetylacetonato)(arsine)zinc as a neutral molecule, in the gas", "ligands": {"acac": "acetylacetonato", "AsH3": "arsine"}, "about": "Each species is calculated as one uncharged molecule in vacuum, in its lowest form found, whatever its form in a real solid, liquid or vapour. Molecules are chosen to fill series, and some have never been made.", "series": ["Loss of L from Zn(acac)2L as a neutral molecule, in the gas", "Loss of AsH3 from Zn(AsH3)Z2 as a neutral molecule, in the gas"], "method": {"program": "The DFT code, in Gaussian basis sets, with all electrons and scalar relativity (X2C).", "structures": "Shapes, conformers and spins were searched with the learned potential OrbMol-v2. The lowest few of each spin were then relaxed in PBE0-D3(BJ), which also gave the harmonic vibrations. That used x2c-TZVPPall on C and H, and the energies' basis on other atoms.", "energies": "Single points on those structures, each with a search for lower electronic states, in x2c-TZVPPall (quadruple zeta from K on) with added diffuse functions, and with no counterpoise correction. Open shells are unrestricted, and so is a singlet where that lowers it. Each species has the spin that is lowest in ωB97M-V, which is the main method. ωB97M(2) is a double hybrid.", "CCSD(T)": "On restricted Hartree–Fock orbitals, in x2c-TZVPPall, plus MP2's change on going to x2c-QZVPPall with added diffuse functions. Hf to Hg instead have cc-pwCVTZ-PP and cc-pwCVQZ-PP, with core potentials. The valence is correlated, with any shells just under it, and the rest is frozen. It isn't extrapolated to a complete basis.", "thermal_terms": "An ideal gas at 1 bar, of rigid rotors with PBE0-D3(BJ)'s unscaled harmonic vibrations. The entropy of modes under about 100 cm⁻¹ is damped by Grimme's formula. Only one conformer counts, so entropies and free energies of floppy molecules are rough. All the methods share these terms, and the spin–orbit shift.", "charges_and_bond_orders": "Intrinsic charges and spin populations come from the DFT code's own form of intrinsic atomic orbitals, and bond orders are Wiberg–Mayer indices in similar orbitals.", "spin_orbit_coupling": "Only degenerate radicals' first-order lowering is counted, from their PBE0 orbitals, or for a free atom from the DFT code's built-in PBE atom."}, "check_against_measurements": "This reaction counts as unchecked, as the check had too few cases like it. On 25 measured binding enthalpies of neutral ligands (mostly CO on transition metals, and amines and ethers on group 13), ωB97M-V is off by a mean of 13 kJ/mol (12%), and misses the marks that were set beforehand.", "check_of_the_search": "Of 139 random reactions that were searched again, with 2.5 times the effort and other random starts, 0 of 263 species and 2 of 32 saddles came out over 4 kJ/mol lower. The largest fall in a barrier was 41 kJ/mol (13%). The reaction enthalpies moved by a mean of 0.1 kJ/mol (0.04%). That leaves out 1 whose repeat hadn't ended.", "products_less_reactants": {"enthalpy_at_298_K_kJ_per_mol": {"ωB97M-V": 12.4, "PBE0-D3(BJ)": 12.6, "r²SCAN-D4": 10.8, "ωB97M(2)": 11.8, "CCSD(T)": 13.5}, "agreement": "The 5 values agree on its sign. They span 3 kJ/mol, or 21% of ωB97M-V's.", "its_parts_kJ_per_mol": {"ωB97M-V electronic energy": 17.6, "spin–orbit shift": 0.0, "PBE0-D3(BJ) zero-point energy": -2.9, "heating to 298 K": -2.3}, "PBE0-D3(BJ)_entropy_at_298_K_J_per_mol_K": 109, "ωB97M-V_Gibbs_energy_at_1_bar_kJ_per_mol": {"298 K": -20, "500 K": -45, "700 K": -70}, "D3(BJ)_dispersion's_part_of_PBE0's_value_kJ_per_mol": 15.6}, "the_broken_bond_in_PBE0-D3(BJ)": {"ligand": "AsH3", "binds": "not bonded to the centre", "distances_Å": {"Zn–As": 3.904}, "bond_order": 0.0, "ligand's_intrinsic_charge_e": -0.01, "ligand's_Bader_charge_e": 0.0, "electronic_energy_to_part_the_unrelaxed_fragments_kJ_per_mol": 19, "their_relaxation_afterwards_kJ_per_mol": {"the rest": -1, "the ligand": 0}}, "ceilings_on_the_rate": {"method": "A rough ceiling, as no path was searched: the equilibrium constant, times the rate at which the two products would rejoin if every collision of hard spheres 5 Å across did so, and at most kT/h. A barrier to rejoining, a change of spin or the need to line up makes the real rate lower, perhaps by powers of ten. It's the forward rate alone, in the high-pressure limit, so a small molecule at a reactor's pressure can be far slower, and a surface far faster. The rates aren't checked against measurements, and an error of 10 kJ/mol changes one 8-fold at 300 °C. The methods share their entropies, whose error can be tenfold too, and isn't in the spread.", "200 °C": "In every method it's at the cap that kT/h sets, 10^13.0 per s, so the energies don't limit it.", "300 °C": "In every method it's at the cap that kT/h sets, 10^13.1 per s, so the energies don't limit it.", "400 °C": "In every method it's at the cap that kT/h sets, 10^13.1 per s, so the energies don't limit it."}, "species": [{"species": "Zn(acac)2(AsH3)", "name": "bis(acetylacetonato)(arsine)zinc", "formula": "C10H17AsO4Zn", "spin": "singlet", "starts_relaxed": {"by the learned potential": 48, "by DFT, until clearly higher": 4}, "in_PBE0-D3(BJ)": {"bonds_to_the_centre": [{"ligand": "acac", "count": 2, "binds": "by 2 of its 2 possible donor atoms", "distances_Å": {"Zn–O": [1.935, 1.938]}, "sum_of_those_bonds'_orders": 0.42, "ligand's_intrinsic_charge_e": -0.76}, {"ligand": "AsH3", "count": 1, "binds": "not bonded to the centre", "distances_Å": {"Zn–As": 3.904}, "bond_order": 0.0, "ligand's_intrinsic_charge_e": -0.01}], "angles_degrees": {"O–Zn–O": [97, 114, 118, 119]}, "centre's_charge_e": {"intrinsic": 1.53, "Bader": 1.39}, "dipole_moment_D": 0.38, "highest_filled_level_eV": -6.69, "orbital_gap_eV": 5.38, "zero_point_energy_kJ_per_mol": 652.7, "entropy_at_298_K_J_per_mol_K": 670, "strongest_harmonic_infrared_bands_[cm⁻¹,km/mol]": [[1448, 470], [1474, 148], [1508, 404], [1575, 882], [1644, 1161]], "atoms_Å": "Zn 0.000 0.000 0.000; C -3.400 -0.904 2.282; C -2.422 -0.135 1.446; O -1.343 -0.746 1.181; C -2.763 1.154 1.020; C -1.965 2.008 0.247; C -2.503 3.355 -0.130; O -0.806 1.749 -0.190; H -4.293 -0.330 2.518; H -2.910 -1.218 3.205; H -3.685 -1.812 1.745; H -3.729 1.530 1.323; H -1.770 4.121 0.124; H -3.453 3.577 0.351; H -2.635 3.381 -1.215; C 4.112 -0.691 0.417; C 2.730 -0.701 -0.163; O 1.850 -0.114 0.536; C 2.518 -1.337 -1.392; C 1.298 -1.438 -2.072; C 1.254 -2.156 -3.387; O 0.189 -0.969 -1.678; H 4.087 -1.161 1.401; H 4.836 -1.204 -0.213; H 4.427 0.344 0.565; H 3.378 -1.792 -1.861; H 0.889 -1.470 -4.153; H 2.224 -2.550 -3.684; H 0.533 -2.973 -3.320; As -2.988 -0.439 -2.474; H -4.469 -0.785 -2.548; H -2.642 -1.486 -3.517; H -2.759 -1.414 -1.338"}}, {"species": "Zn(acac)2", "name": "bis(acetylacetonato)zinc", "formula": "C10H14O4Zn", "spin": "singlet", "starts_relaxed": {"by the learned potential": 32, "by DFT, until clearly higher": 1}, "in_PBE0-D3(BJ)": {"bonds_to_the_centre": [{"ligand": "acac", "count": 2, "binds": "by 2 of its 2 possible donor atoms", "distances_Å": {"Zn–O": [1.937, 1.938]}, "sum_of_those_bonds'_orders": 0.42, "ligand's_intrinsic_charge_e": -0.77}], "angles_degrees": {"O–Zn–O": [97, 116]}, "centre's_charge_e": {"intrinsic": 1.53, "Bader": 1.39}, "dipole_moment_D": 0.0, "highest_filled_level_eV": -6.66, "orbital_gap_eV": 5.4, "zero_point_energy_kJ_per_mol": 592.5, "entropy_at_298_K_J_per_mol_K": 556, "strongest_harmonic_infrared_bands_[cm⁻¹,km/mol]": [[1449, 467], [1474, 150], [1509, 410], [1575, 941], [1645, 1249]], "atoms_Å": "Zn 0.000 0.000 0.000; C -3.290 -1.869 1.816; C -2.188 -0.886 1.556; O -1.479 -1.131 0.536; C -2.027 0.196 2.430; C -1.056 1.200 2.333; C -1.033 2.287 3.365; O -0.166 1.290 1.436; H -2.858 -2.865 1.930; H -3.947 -1.903 0.944; H -3.874 -1.622 2.700; H -2.718 0.263 3.258; H -1.147 3.251 2.867; H -1.812 2.171 4.115; H -0.056 2.292 3.852; C 3.704 -1.571 -1.196; C 2.396 -0.840 -1.245; O 1.721 -0.873 -0.173; C 2.026 -0.195 -2.431; C 0.846 0.528 -2.646; C 0.616 1.155 -3.988; O -0.078 0.715 -1.800; H 4.316 -1.150 -0.395; H 3.518 -2.616 -0.940; H 4.250 -1.519 -2.135; H 2.716 -0.262 -3.259; H 0.484 2.231 -3.859; H 1.431 0.969 -4.685; H -0.316 0.767 -4.406"}}, {"species": "AsH3", "name": "arsine", "formula": "H3As", "smiles": "[AsH3]", "spin": "singlet"}], "notes_on_the_results": {"remarks": ["In the lowest form found, AsH3 is only loosely held, over 1.3 times the sum of the covalent radii from the centre."]}, "run_times": ["search over shapes, conformers and spins, with the learned potential OrbMol-v2, 3 runs (4 to 33 atoms): 18 to 401 s each on 4 vCPUs (AMD EPYC).", "PBE0-D3(BJ) relaxations and vibrations, in the DFT code, 2 runs (29 to 33 atoms): 352 to 970 s each on 16 vCPUs (AMD EPYC).", "single points in four functionals, with PBE0's charges and bond orders, in the DFT code, 2 runs (29 to 33 atoms): 192 to 259 s each on 16 vCPUs (AMD EPYC).", "PBE0-D3(BJ) relaxations and vibrations, in the DFT code (4 atoms): 25 s on 4 vCPUs (AMD EPYC).", "single points in four functionals, with PBE0's charges and bond orders, in the DFT code (4 atoms): 11 s on 4 vCPUs (AMD EPYC).", "CCSD(T) in a triple-zeta basis, and MP2 in a quadruple-zeta one, in the DFT code, 2 runs (29 to 33 atoms): 56 to 121 s each on one H200.", "CCSD(T) in a triple-zeta basis, and MP2 in a quadruple-zeta one, in the DFT code (4 atoms): 5 s on 4 vCPUs (AMD EPYC).", "PBE0-D3(BJ) single points of the two unrelaxed fragments, in the DFT code (29 atoms): 45 s on 8 vCPUs (AMD EPYC)."]}